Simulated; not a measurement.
{"formula": "Sr2Zn2O2SeS", "space_group": "P3m1", "property": "point defect", "of": {"defect": "Pr on Sr's site", "site": ["Sr", "1a", 0, 0, 0]}, "method": {"name": "r²SCAN supercell at one k-point, searched from several starting structures in PBEsol, corrected for its size, and set against HSE06's band edges, with the 4f electrons of Pr held in the core, as many as Pr³⁺ has", "program": "VASP 6.6.1, with our DFT code for the band edges and the permittivity, and pydefect 0.10.1 for the correction", "known_error": "This sort of defect wasn't checked systematically, but donors' levels deeper than 0.1 eV were 0.4 eV from measured ones on average, and anion vacancies' 0.6 eV; any level at which the 4f shell of Pr gains or loses an electron is missing, and so is any charge that needs one; formation energies were 0.5 eV off for Schottky and Frenkel pairs, nearly all in halides, and a like calculation of neutral oxygen vacancies was 0.8 eV off."}, "notes": ["Charges from +1 to −1 were calculated, in a supercell of 56 atoms whose images lie 10.5 Å apart. There, at one mean-value k-point, away from Γ, VASP relaxed eleven defect structures with PBEsol, and then, with r²SCAN, the best at each charge that the defect held. A relaxation stops, often at its first step in the second functional, once it is predicted to gain under 4 meV more in the first or 8 meV in the second, and that gain is counted. One that runs out of steps may have up to 50 meV left. The size correction (after Kumagai and Oba) uses a static permittivity of 9.2 to 10.9 by axis. Of two sites it is on the one that is lowest at a charge of +1, by 0.01 eV in PBEsol. Its other charges were started only there, and on another site its levels may differ.", "The remaining notes are on the crystal's structure and ground state.", "The gap in r²SCAN is typically 20 to 30% too narrow, by our tests."], "caution": "Some of these results are doubtful; see the notes after them.", "values": {"host_band_gap_eV": 3.1, "stable_charges": [1, 0], "transition_levels": [{"charges": "+1/0", "above_valence_band_eV": 3.06, "below_conduction_band_eV": 0.03, "kind": "shallow donor"}], "formation_energy_with_fermi_level_at_valence_band_top_eV": {"+1": -1.71, "0": 1.35, "-1": 5.19}, "formation_energy_with_fermi_level_in_mid_gap_eV": -0.16, "growth_for_these_energies": {"favours_the_defect": "most", "chemical_potentials_from_elements_at_0_K_eV": {"Pr": -4.07, "Sr": -2.98}, "in_equilibrium_with": ["solid ZnO from the Materials Project", "solid SrZnOS from OQMD", "solid ZnS from the Materials Project", "solid Sr₄Zn₅₁ from the Materials Project", "solid Pr₂O₂S from the Materials Project"]}}, "structure": {"cell": {"a": 3.968, "c": 11.684}, "sites": [["Sr", "1a", 0, 0, 0], ["Sr", "1b", "1/3", "2/3", 0.4887], ["Zn", "1c", "2/3", "1/3", 0.2643], ["Zn", "1c", "2/3", "1/3", 0.7754], ["O", "1c", "2/3", "1/3", 0.4257], ["O", "1c", "2/3", "1/3", 0.9369], ["Se", "1a", 0, 0, 0.6931], ["S", "1b", "1/3", "2/3", 0.1945]], "relaxed_in": "r²SCAN", "starting_structure": "a calculated one from the Open Quantum Materials Database"}, "ground_state": {"method": "r²SCAN", "program": "our DFT code", "energy_above_hull_meV_per_atom": 3, "magnetic_order": "none"}, "notes_on_the_results": {"notes": ["Aligned by the mean electrostatic potential, HSE06's valence-band top lies 0.39 eV below r²SCAN's, and its conduction-band bottom 0.18 eV above r²SCAN's, whose gap is 2.53 eV with the supercell's settings. Unless it is said below, a deep level stays put while those edges move, so its depth changes by that edge's shift.", "The level (+1/0) is shallow: no deeper state of its electron was found by a search that began in PBEsol, and a hydrogen-like model with a calculated band mass of 0.27 free-electron masses binds it by roughly 0.034 eV. No negative state was found to be stable in the gap (though the crossing (+1/−1) lies only 0.35 eV inside the conduction band).", "At a charge of +1, it has 3 O at 2.28 Å and 3 S at 3.19 Å, where Sr had 3 O at 2.41 Å and 3 S at 3.23 Å.", "At a charge of −1 it or the atoms near it can rearrange, but the best such structure that was found misses being stable by 0.74 eV where it comes nearest: it has 3 O at 2.29 to 2.38 Å and 3 S at 3.11 to 3.21 Å, where Sr had 3 O at 2.41 Å and 3 S at 3.23 Å, and lies 0.3 Å off the site.", "The competing phases have Pr only as trivalent, so a real phase with another valence could raise the defect's least cost. These energies put the crystal 3 meV per atom above its competing phases of other formulas, which is within the functional's error, so it is taken as level with them, which narrows the chemical potentials' range or fixes them.", "The 4f electrons of Pr are held in the core, so any band edge, level or trapping that they would bring is left out. At a charge of −1 the extra electrons spread widely from each of the search's usual starting structures that settled in PBEsol, whose conduction band lies too low. So three distorted starting structures were relaxed again at a k-point where that band lies 0.79 eV higher. The lowest structure that kept those electrons localised was relaxed in r²SCAN at the usual k-point, and kept them there too.", "O₂ is taken as no richer than at 1000 K and 1 bar, and all else is at 0 K. With the Fermi level less than 1.71 eV above the valence-band top its energy is below zero, so it would form until it had pushed the Fermi level back.", "Only the nearest neighbours are listed, so longer bonds may be left out. HSE06 often makes so wide a gap too narrow, by a few tenths of an eV or, in the widest, by over 2 eV, so levels may lie further from one edge or both than is given, and one just inside the true gap may be missed. The edges' error also passes into the formation energies of charged states, and of those with a shallow or localised carrier."]}, "run_times": {"this_property": ["Our DFT code, r²SCAN single point (8 atoms, 72 k-points): 7 s on 4 vCPUs (AMD EPYC).", "Our DFT code, HSE06 single point (8 atoms, 72 k-points): 36 s on 16 vCPUs (AMD EPYC).", "Our DFT code, r²SCAN single point with band energies (8 atoms, 144 k-points, bands at 4 k-points): 7 s on 4 vCPUs (AMD EPYC).", "Our DFT code, r²SCAN DFPT Γ-point phonons, permittivity and Born charges with their ground state (8 atoms, 144 k-points, further k-points of its own for the field's response): 40 s on 16 vCPUs (AMD EPYC).", "pydefect, finite-size charge corrections, 14 runs: 2 s each on 4 vCPUs (AMD EPYC), summing to 28 s.", "Its runs, timed or not, include those on the perfect crystal, and any on an element, but not those behind its hull of competing phases."]}}